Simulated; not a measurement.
{"formula": "CsBa2Mn2F11", "space_group": "I4/mmm", "property": "orbital make-up of the electronic states", "method": {"name": "r²SCAN+U (U = 1.7 eV on Mn), with Löwdin's projections of the states", "program": "our DFT code", "known_error": "In our tests on eleven compounds of Cr to Ni, VASP's U, which acts on other orbitals than our DFT code's, gave the d states 1 to 9 points more of the valence edge, in one made the lowest empty state another band's, and moved the d states' centre up by up to 0.4 eV and the anion's p down by up to 0.6 in the five where those were compared, while another choice of orbitals often changes a share by 10 to 60% of itself."}, "notes": ["Our DFT code projects the states on free atoms' orbitals, made orthogonal by Löwdin's method, and our own script averages over energy, so counts and shares are approximate.", "A shell's centre is the mean energy of the middle 80% of its filled states, over all its element's atoms, and its marks are the means around their 10% and 90% points. Its count includes its share of the bonds, so a formally empty shell has one too.", "What a shell has below the lowest energy that is counted, as in the 2s bands of N, O and F, is left out, so its count can be short.", "Energies are from the valence-band top, and states are counted down to −12 eV, or −17 for Cs 5p and Ba 5p. A shell may have gaps between its marks, so its centre is a mean and needn't be a level. Weight in a distant band can pull a mark far out, and the centre too.", "The U lowers the filled states of the shell that it acts on and raises the empty ones, so these figures depend on its size.", "The shares of the highest filled and the lowest empty state are means over any states that are degenerate with them. Those within 0.3 eV can differ, since a flatter band nearby can outweigh that state.", "The rest of the states lies in shells that aren't named, such as most elements' outer s, or in no orbital, as between the atoms. Most metals' empty p shells aren't projected on, so their neighbours' counts and shares take in part of that weight.", "The empty d shell of Ba is projected on for the shares, and not for the counts.", "The empty d shell of Cs isn't projected on, so the other atoms' shares take in part of that weight.", "The d shell of Ba is wide enough to take in part of the neighbours' states, so its weight in the filled states can be too high.", "These states are calculated without spin–orbit coupling, which would split Ba 5p and Cs 5p.", "The remaining notes are on the crystal's structure and ground state.", "In our tests on five chlorides and bromides, the gap in r²SCAN with a U was up to 1.5 eV too narrow. We have tested no fluoride, whose gap may be several eV too narrow.", "r²SCAN+U can choose the wrong magnetic order, or give one to a crystal that really has none."], "caution": "The crystal's structure or ground state is in some doubt; see the notes after the results.", "values": {"filled_shells": {"Cs 5p": {"electrons_per_atom": 6.0, "centre_eV": -6.29, "lower_mark_eV": -6.5, "upper_mark_eV": -5.0}, "Ba 5p": {"electrons_per_atom": 6.0, "centre_eV": -10.85, "lower_mark_eV": -11.1, "upper_mark_eV": -9.9}, "Mn 3d": {"electrons_per_atom": 4.8, "centre_eV": -3.7, "lower_mark_eV": -5.8, "upper_mark_eV": -0.8}, "F 2p": {"electrons_per_atom": 5.7, "centre_eV": -3.68, "lower_mark_eV": -5.3, "upper_mark_eV": -2.4}}, "shares_within_0.3_eV_of_the_valence_band_top_percent": {"Mn 3d": 54, "F 2p": 42, "the rest": 3}, "shares_within_0.3_eV_of_the_conduction_band_bottom_percent": {"Mn 3d": 64, "F 2p": 32, "Ba 5d": 1, "the rest": 4}, "shares_of_the_highest_filled_state_percent": {"Mn 3d": 52, "F 2p": 45, "the rest": 3}, "shares_of_the_lowest_empty_state_percent": {"Mn 3d": 64, "F 2p": 30, "Ba 5d": 1, "the rest": 4}}, "structure": {"cell": {"a": 5.772, "c": 16.576}, "sites": [["Cs", "2a", 0, 0, 0], ["Ba", "4d", 0, 0.5, 0.25], ["Mn", "4e", 0, 0, 0.3781], ["F", "2b", 0, 0, 0.5], ["F", "4e", 0, 0, 0.2488], ["F", "16m", 0.2275, 0.2275, 0.3662]], "relaxed_in": "r²SCAN+U (U = 1.7 eV on Mn)", "starting_structure": "a calculated one, made by putting other elements into a structure from the Materials Project or the Crystallography Open Database and relaxing it with the learned potential PET-OMat"}, "ground_state": {"method": "r²SCAN+U", "program": "our DFT code", "energy_above_hull_meV_per_atom": 8, "magnetic_order": "antiferromagnetic"}, "notes_on_the_results": {"notes": ["The highest energy at which Cs 5p holds most of the states is −6.29 eV, and the next band begins 0.20 eV above that. The highest energy at which Ba 5p holds most of the states is −10.59 eV, and the next band begins 4.00 eV above that.", "The remaining notes are on the crystal's structure and ground state.", "The electrons with a U may settle in several states, and this is the lowest that a search found in this cell."]}, "run_times": {"this_property": ["Our DFT code, r²SCAN+U single point with density of states, 2 runs (32 atoms, 75 k-points, 400-point k-mesh for the density of states, spin-polarised): 3.0 to 3.8 min each on 16 vCPUs (Intel Xeon).", "Of these, the runs added for the analysis of the shells (methods run: r²SCAN+U) used 48 vCPU-minutes.", "Of these, the runs added for the analysis of the band edges (methods run: r²SCAN+U) used 61 vCPU-minutes.", "A calculation may also rest on runs that weren't added for it."]}}